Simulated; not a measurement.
{"formula": "NaV2Cl6", "space_group": "C2/m", "property": "band gap", "method": {"name": "HSE06, without phonons or spin–orbit coupling", "program": "dft", "known_error": "In our tests on 44 magnetic insulators of 3d metals, HSE06 missed the measured gap, mostly an edge of absorption, by 0.7 eV on average, and was usually too wide."}, "notes": ["The least direct gap is taken within one spin.", "HSE06's band edges were sought on its k-mesh, at points where the ground state's bands lie at or near their edges, and where its own levels pointed to a narrower gap. So a place that symmetry doesn't fix is usually taken from those bands, and is only rough.", "HSE06 can hold up moments and open a false gap in a compound that is really a metal, as many with one d electron or a mixed valence are.", "Coordinates of k are in the reciprocal axes of the conventional cell.", "The remaining notes are on the crystal's structure and ground state.", "r²SCAN+U can choose the wrong magnetic order, or give one to a crystal that really has none.", "With a U, an order of the d orbitals can distort a crystal far more than it really does."], "caution": "Some of these results are doubtful; see the notes after them.", "structure": {"cell": {"a": 6.244, "b": 10.917, "c": 6.129, "beta": 90.12}, "sites": [["Na", "2a", 0, 0, 0], ["V", "4h", 0, 0.3344, 0.5], ["Cl", "4i", 0.363, 0, 0.2742], ["Cl", "8j", 0.1792, 0.1791, 0.7243]], "relaxed_in": "r²SCAN+U (U = 1 eV on V)", "starting_structure": "a calculated one from the Alexandria database"}, "values": {"band_gap_eV": 1.02, "gap_type": "indirect, but nearly direct", "valence_top_at": "near k = (0.34, 0, 0.45)", "conduction_bottom_at": "zone-boundary point k = (0, 0, 0.5)", "least_direct_gap_eV": 1.04, "least_direct_gap_at": "near k = (0.34, 0, 0.45)", "sizes_of_the_largest_moments_within_atomic_spheres_μB": {"V": 2.42}}, "ground_state": {"method": "r²SCAN+U", "program": "dft", "energy_above_hull_meV_per_atom": 0, "band_gap_eV": 0.0, "magnetic_order": "ferromagnetic", "kind_of_order_is_decided_in_this_method": false}, "notes_on_the_results": {"notes": ["Both edges belong to the majority spin.", "HSE06's state is the lower of two that were found with the d or f orbitals filled differently, by 11 meV per atom.", "The structure was relaxed as a metal's, since r²SCAN+U leaves it no gap.", "The remaining notes are on the crystal's structure and ground state.", "The crystal's structure is within 0.1 Å of space group P-31m.", "The crystal's relaxation began in space group P-31m with 9 atoms in the primitive cell, and didn't keep that symmetry.", "The magnetic order is undecided, since the lowest states are too close to rank with confidence.", "The crystal comes out as a metal with its U, which suits insulators: a U favours moments, and an order of charges or orbitals that would open a gap can be missed."]}, "run_times": {"this_property": ["HSE06 single point with band energies, 4 runs (9 atoms, 81 k-points, spin-polarised): from 1.9 min to 3.4 min (both of those: bands at 13 k-points) on 16 vCPUs (Intel Xeon), summing to 10 min.", "PBEsol+U single point, 2 runs (9 atoms, 3×3×3 k-mesh, spin-polarised): 10 to 16 s each on 4 vCPUs (Intel Xeon).", "PBEsol+U search for the lowest filling of the orbitals (9 atoms, 3×3×3 k-mesh, spin-polarised, light settings): 2.2 min on 4 vCPUs (Intel Xeon).", "Together these used 2.9 vCPU-hours."]}}